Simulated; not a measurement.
{"formula": "Ni6AgAl", "space_group": "P4/mmm", "property": "electric field gradients and quadrupole couplings", "method": {"name": "r²SCAN", "program": "our DFT code", "known_error": "In our tests on 74 crystals, none a known magnet or with a U, 83 quadrupole couplings lay typically 10% from the measured ones, but small ones can be far off, and in four salts with nearly degenerate d orbitals Fe's Mössbauer splittings were mostly 1.6 to 3 times too large."}, "notes": ["The gradients are for atoms at rest. Vzz is the tensor's principal value of largest size. A coupling is the size of eQVzz/h, for the isotope's tabulated quadrupole moment Q (Stone, IAEA, INDC(NDS)-0833, 2021). A site's number counts its element's sites in the structure's order.", "The gradients are those of the magnetic state, whose order, uneven filling of the orbitals or slight distortion can give a site a gradient or an asymmetry that the structure's symmetry forbids. Where it makes a site's atoms differ, the largest is given. An NQR line leaves out the hyperfine field of that order, which would split it.", "The remaining notes are on the crystal's structure and ground state.", "r²SCAN can give a metal moments that are too large, or that the real one lacks, and can choose the wrong order."], "caution": "Some of these results are doubtful; see the notes after them.", "structure": {"cell": {"a": 3.591, "c": 7.177}, "sites": [["Ni", "1a", 0, 0, 0], ["Ni", "1b", 0, 0, 0.5], ["Ni", "4i", 0, 0.5, 0.2612], ["Ag", "1c", 0.5, 0.5, 0], ["Al", "1d", 0.5, 0.5, 0.5]], "relaxed_in": "r²SCAN", "starting_structure": "a guess, made by putting other elements into a known structure and scaling its cell"}, "values": {"sites": {"Ni1": {"Vzz_1e21_V_per_m2": 2.8, "asymmetry": 0.0, "isotope": "61Ni", "quadrupole_coupling_size_MHz": 11.0, "highest_NQR_line_MHz": 5.48}, "Ni2": {"Vzz_1e21_V_per_m2": -1.01, "asymmetry": 0.0, "isotope": "61Ni", "quadrupole_coupling_size_MHz": 3.96, "highest_NQR_line_MHz": 1.98}, "Ni3": {"Vzz_1e21_V_per_m2": 0.25, "asymmetry": 0.86, "isotope": "61Ni", "quadrupole_coupling_size_MHz": 0.962, "highest_NQR_line_MHz": 0.537}, "Ag": {"Vzz_1e21_V_per_m2": -0.02}, "Al": {"Vzz_1e21_V_per_m2": -0.33, "asymmetry": 0.0, "Vzz_axis": "along c", "isotope": "27Al", "quadrupole_coupling_size_MHz": 1.18, "highest_NQR_line_MHz": 0.355}}}, "ground_state": {"method": "r²SCAN", "program": "our DFT code", "energy_above_hull_meV_per_atom": 151, "magnetic_order": "ferromagnetic"}, "notes_on_the_results": {"notes": ["By Löwdin's projections, Al's p orbital along the axis of Vzz holds 0.91 electrons, and the two across it 0.86 each on average. These counts move charge from anions to cations, so they compare only between sites with like neighbours, and to about 0.03 electron. In our tests an imbalance of under 0.2 electron followed the gradient poorly.", "The gradient at Ni1, Ni2 and Ni3 is less sure than the known error says. In our repeats of gradients over 0.3 × 10²¹ V/m² that passed our other checks, our DFT code's and VASP's sizes differed by over a quarter at 17 of 48 sites of Ni and 12 of 44 of Ir, against 4% of all others.", "At Ni1, Ni2, Ni3 and Ag, a coarser mesh of k-points may change the gradient by up to a quarter, or by 0.04 × 10²¹ V/m² where it is small.", "At Ag the asymmetry comes out as 0.00. Only Vzz is given as a value, and it shows only that the gradient is near zero, since in a metal so small a one may be mostly the k-mesh's noise.", "Where the asymmetry is near 1, Vzz's sign and axis say little."]}, "run_times": {"this_property": ["Our DFT code, r²SCAN single point with electric field gradients, 2 runs (8 atoms, spin-polarised): 33 s (1,944 k-points) and 67 s (4,096 k-points) on 16 vCPUs (AMD EPYC).", "Our DFT code, r²SCAN single point (8 atoms, 968 k-points, spin-polarised): 73 s on 4 vCPUs (AMD EPYC).", "Together these used 32 vCPU-minutes."]}}